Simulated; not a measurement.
{"formula": "NaTl2SbO6", "space_group": "R3", "property": "orbital make-up of the electronic states", "method": {"name": "r²SCAN, with Löwdin's projections of the states", "program": "our DFT code", "known_error": "In our tests on 61 crystals, our DFT code and VASP agreed within 0.05 eV on a centre and 1 point on a share nine times in ten, but another choice of orbitals often changes a share by 10 to 60% of itself, and typically moves a centre by 0.1 eV, or by 0.3 for an early metal's d and 0.7 for a metal's p."}, "notes": ["Our DFT code projects the states on free atoms' orbitals, made orthogonal by Löwdin's method, and our own script averages over energy, so counts and shares are approximate.", "A shell's centre is the mean energy of the middle 80% of its filled states, over all its element's atoms, and its marks are the means around their 10% and 90% points. Its count includes its share of the bonds, so a formally empty shell has one too.", "What a shell has below the lowest energy that is counted, as in the 2s bands of N, O and F, is left out, so its count can be short.", "Energies are from the valence-band top, and states are counted down to −12 eV, or −17 for Tl 6s and Sb 5s. A shell may have gaps between its marks, so its centre is a mean and needn't be a level. Weight in a distant band can pull a mark far out, and the centre too.", "The shares of the highest filled and the lowest empty state are means over any states that are degenerate with them. Those within 0.3 eV can differ, since a flatter band nearby can outweigh that state.", "The rest of the states lies in shells that aren't named, such as most elements' outer s, or in no orbital, as between the atoms. Most metals' empty p shells aren't projected on, so their neighbours' counts and shares take in part of that weight.", "These states are calculated without spin–orbit coupling, which would split Sb 5p and Tl 6p."], "structure": {"cell": {"a": 5.602, "c": 14.745}, "sites": [["Na", "3a", 0, 0, 0], ["Tl", "3a", 0, 0, 0.2197], ["Tl", "3a", 0, 0, 0.7241], ["Sb", "3a", 0, 0, 0.5106], ["O", "9b", 0.0041, 0.7265, 0.5979], ["O", "9b", 0.0451, 0.346, 0.1084]], "relaxed_in": "r²SCAN", "starting_structure": "a calculated one from the Alexandria database"}, "values": {"filled_shells": {"Tl 6s": {"electrons_per_atom": 0.8, "centre_eV": -4.98, "lower_mark_eV": -6.4, "upper_mark_eV": -3.0}, "Tl 6p": {"electrons_per_atom": 0.7, "centre_eV": -2.56, "lower_mark_eV": -4.6, "upper_mark_eV": -1.2}, "Sb 5s": {"electrons_per_atom": 0.7, "centre_eV": -7.19, "lower_mark_eV": -8.5, "upper_mark_eV": -6.3}, "Sb 5p": {"electrons_per_atom": 1.1, "centre_eV": -3.83, "lower_mark_eV": -5.9, "upper_mark_eV": -2.7}, "O 2p": {"electrons_per_atom": 5.0, "centre_eV": -1.87, "lower_mark_eV": -5.2, "upper_mark_eV": -0.3}}, "shares_within_0.3_eV_of_the_valence_band_top_percent": {"O 2p": 94, "Tl 6p": 1, "the rest": 5}, "shares_within_0.3_eV_of_the_conduction_band_bottom_percent": {"O 2p": 36, "Tl 6s": 28, "Sb 5s": 4, "Tl 6p": 2, "Sb 5p": 1, "the rest": 29}, "shares_of_the_highest_filled_state_percent": {"O 2p": 94, "Tl 6p": 1, "the rest": 5}, "shares_of_the_lowest_empty_state_percent": {"O 2p": 33, "Tl 6s": 28, "Sb 5s": 5, "Sb 5p": 1, "Tl 6p": 1, "the rest": 33}}, "ground_state": {"method": "r²SCAN", "program": "our DFT code", "energy_above_hull_meV_per_atom": 27, "magnetic_order": "none"}, "notes_on_the_results": {"notes": ["The remaining notes are on the crystal's structure and ground state.", "At its size, the gap in r²SCAN is typically 20 to 40% too narrow, by our tests, and can be under half the real one."]}, "run_times": {"this_property": ["Our DFT code, r²SCAN single point with density of states (10 atoms, 7×7×7 k-mesh, 12×12×12 k-mesh for the density of states): 12 s on 16 vCPUs (AMD EPYC)."]}}